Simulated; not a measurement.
{"formula": "Y3BiSe", "space_group": "Pnma", "property": "magnetic ground state among collinear orders", "method": {"name": "r²SCAN+rVV10", "program": "dft", "known_error": "On metals with no moment on V to Ni or in an f shell in our tests, it told rightly whether a magnet has a net moment or is an antiferromagnet in 4 of 7, gave moments to 7 of 18 that have no magnetic order, and made weak magnets' moments several times too large. Its competing phases and elements may have used any of our builds. Put on one zero, their energies agreed within 0.13 meV per atom in nine of ten, but about one magnetic run in fifty ended in another state."}, "notes": ["The moments are spins alone, and a site's is that within a sphere whose radius is about 0.4 of its atom's shortest bond.", "A label such as Y2 counts that element's sites, in the structure's order.", "The values with spin–orbit coupling rest on a further run, with no atom moved and the spins started along c. All the others leave it out.", "r²SCAN+rVV10 can give a metal moments that are too large, or that the real one lacks, and can choose the wrong order."], "caution": "Some of these results are doubtful; see the notes after them.", "values": {"magnetic_order": "antiferromagnetic", "kind_of_order_is_decided_in_this_method": false, "net_moment_μB_per_formula_unit": 0.0, "site_moments_μB": {"Y2": [0.2, -0.2]}, "with_spin_orbit": {"sizes_of_spin_moments_μB": {"Y": {"from": 0.0, "to": 0.2}}}, "without_it_on_the_same_k_points": {"sizes_of_spin_moments_μB": {"Y": {"from": 0.0, "to": 0.2}}}, "list_of_orders": [{"order": "the ground state's order (spins opposed in none of the Y2–Y2 pairs at 6.42 Å and all at 7.90 Å)", "energy_meV_per_magnetic_atom": -2.7}, {"order": "spins opposed in none of the Y2–Y2 pairs at 6.42 Å and half at 7.90 Å", "energy_meV_per_magnetic_atom": -0.5}, {"order": "parallel spins", "energy_meV_per_magnetic_atom": 0}, {"order": "spins opposed in all of the Y2–Y2 pairs at 6.42 Å and half at 7.90 Å", "energy_meV_per_magnetic_atom": 15.8}]}, "structure": {"cell": {"a": 8.843, "b": 4.158, "c": 14.888}, "sites": [["Y", "4c", 0.0307, 0.25, 0.1143], ["Y", "4c", 0.1578, 0.25, 0.5188], ["Y", "4c", 0.2987, 0.25, 0.7786], ["Bi", "4c", 0.4296, 0.25, 0.1759], ["Se", "4c", 0.164, 0.25, 0.9453]], "relaxed_in": "r²SCAN+rVV10", "starting_structure": "a calculated one from the Alexandria database"}, "ground_state": {"method": "r²SCAN+rVV10", "program": "dft", "energy_above_hull_meV_per_atom": 28}, "notes_on_the_results": {"notes": ["By their coarse meshes of k-points, the list's energies can be several meV off.", "The magnetic order is undecided, since the lowest states are too close to rank with confidence. One of them has a net moment of 0.5 μB per formula unit, and the values are for another. Spins are parallel out to 6.86 Å, and opposed in all of the Y2–Y2 pairs at 7.90 Å and in all at 8.18 Å. The spins form alternating (001) layers, 7.4 Å apart.", "This is the lowest state found from 11 collinear starts. The list's distances and energies, per magnetic atom, are from rougher runs with fewer k-points, on the structure relaxed from parallel spins. With the full k-points, and relaxed only where that promised a gain, this state lies 2.3 meV per magnetic atom below parallel spins. Relaxing this order promised next to no gain, so its structure is the one to which the parallel start relaxed. The list leaves out the state without moments, which lies at +38. The atoms that count as magnetic here are 1/3 of the Y."]}}